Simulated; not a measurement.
{"formula": "PbPdP2O7", "space_group": "Pnma", "property": "refractive index and optical absorption", "method": {"name": "r²SCAN by independent particles, moved to HSE06's gap, without excitons, local fields, phonons or spin–orbit coupling", "program": "dft", "known_error": "In our tests on 54 crystals with direct gaps over 1.2 eV, it missed the refractive index measured below the gap by 3% on average, while Abbe numbers were about a quarter too high, and absorption near the edge was often only half the measured."}, "notes": ["If this gap lies between the filled and the empty d levels of Pd, excitations within that shell can absorb light far below it.", "The onsets share the error of HSE06's gap. We have no test on such crystals, and in our tests on nine compounds of Pd, Pt or Ir without moments, none an oxide, fluoride or chloride, HSE06 missed the measured gap by 0.3 eV on average, either way.", "Coordinates of k are in the reciprocal axes of the conventional cell."], "caution": "Some of these results are doubtful; see the notes after them.", "structure": {"cell": {"a": 13.504, "b": 5.989, "c": 7.402}, "sites": [["Pb", "4c", 0.2425, 0.25, 0.2589], ["Pd", "4a", 0, 0, 0], ["P", "4c", 0.1224, 0.25, 0.715], ["P", "4c", 0.4117, 0.25, 0.823], ["O", "4c", 0.023, 0.25, 0.5956], ["O", "4c", 0.2095, 0.25, 0.5915], ["O", "4c", 0.3387, 0.25, 0.9726], ["O", "8d", 0.0949, 0.5351, 0.2083], ["O", "8d", 0.1192, 0.0375, 0.8341]], "relaxed_in": "r²SCAN", "starting_structure": "a calculated one from the Materials Project"}, "values": {"refractive_index_at_long_wavelengths": 1.89, "electronic_permittivity": 3.57, "refractive_index_at_589_nm": 1.93, "refractive_index_at_589_nm_by_polarisation": {"along a": 1.95, "along b": 1.87, "along c": 1.97}, "birefringence_at_long_wavelengths": 0.083, "birefringence_at_589_nm": 0.096, "abbe_number": null, "onset_of_direct_absorption_at_1_per_μm_eV": 4.02, "onset_above_band_gap_eV": 1.48, "onset_of_direct_absorption_at_10_per_μm_eV": 5.16, "direct_absorption_at_589_nm_per_μm": 0, "efficiency_of_an_ideal_solar_cell_0.5_μm_thick_by_direct_absorption_percent": 1.7}, "ground_state": {"method": "r²SCAN", "program": "dft", "energy_above_hull_meV_per_atom": 0, "magnetic_order": "none"}, "notes_on_the_results": {"notes": ["Every transition is moved up by 1.59 eV, which makes the least direct gap 2.55 eV, as in HSE06. That is also its band gap, to within 0.02 eV.", "The transition across r²SCAN's least direct gap, at a point near k = (0, 0, 0.4), is forbidden or nearly so: its Kane energy 2|p|²/m is under 0.01 eV. The first transition at that point whose mean Kane energy is 1 eV or more lies 2.86 eV higher.", "Direct absorption that is under 1 per μm, but can still matter in a thick piece, begins at the least direct gap of 2.55 eV.", "Some polarisation reaches 1 per μm at 3.88 eV, and at 4.25 eV all of them do, a spread of 0.37 eV. By axis, it is first reached at 3.88 eV along a, 4.25 eV along b and 4.07 eV along c.", "Up to 10 eV, the mean ε₂, smoothed by 0.1 eV, has peaks of 4.4 at 5.4 eV, 3.3 at 8.7 eV and 3.5 at 9.4 eV.", "The mean index rises by 0.0359 from 656 to 486 nm, for an Abbe number of 26.0, which doesn't count, since the crystal absorbs at or near those wavelengths.", "Sunlight (AM1.5G) offers 5.8 mA/cm² above the band gap of 2.54 eV, of which a film 500 nm thick on a mirror, with no reflection at its front, absorbs 0.9. With only the radiative loss of a perfect absorber with that gap, a film's efficiency would be 1.7%. That is as uncertain as the absorption near the edge.", "The shift exceeds the gap that it corrects, so the strength of the absorption near the edge is uncertain. If p, d or f levels of Pb form a band edge, spin–orbit coupling mixes them, which can brighten a weak or forbidden transition, though not one that parity forbids, and can shrink the spread between polarisations.", "The remaining notes are on the crystal's structure and ground state.", "In our tests on compounds of Rh, Ir, Pd, Pt or Au with oxygen or a halogen, so narrow a gap in r²SCAN was typically 45 to 65% narrower than HSE06's, which may itself be too wide."]}, "run_times": {"this_property": ["HSE06 single point with band energies (44 atoms, 24 k-points, bands at 6 k-points): 61 s on 32 vCPUs (Intel Xeon).", "r²SCAN single point with independent-particle optics (44 atoms, 60 k-points, 30-point k-mesh for the optics, 317 bands, k·p interpolation between the k-points): 84 s on 16 vCPUs (AMD EPYC).", "r²SCAN single point with independent-particle optics (44 atoms, 60 k-points, 1 k-point for the optics, 76 empty bands): 35 s on 16 vCPUs (AMD EPYC).", "Together these used 64 vCPU-minutes."]}}